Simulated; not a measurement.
{"property": "core-level binding energies and their shifts (XPS)", "surface": "bare α-Al₂O₃(0001)", "species": "PCl3 (phosphorus trichloride), adsorbed whole. Its P is bonded to 1 Al of the surface.", "structure_from": "r²SCAN+rVV10 in our DFT code relaxed it, after a search with a learned potential. It's the lowest structure found in which the adsorbate stays whole, but the search also met a lower product of a reaction. In that functional it lies at -0.82 eV from the clean slab and the free adsorbate.", "series": ["Core levels after adsorption of the compounds MCl3 on bare α-Al₂O₃(0001), changing the central atom M", "Core levels after adsorption of PCl3 on bare oxides, changing the oxide", "Core levels after adsorption of PCl3 on α-Al₂O₃(0001), changing how the surface is ended"], "slab": "The slab was cut from the bulk crystal, with 4 Al–O₃–Al layers, of which the lowest is held. Its back is bare and relaxed. Here its cell has 56 Al, 84 O, P and 3 Cl in all, on 1.37 nm², which makes 0.73 of the added species per nm².", "definition": "A binding energy is the energy that takes one electron out of that atom's core shell, with the other electrons relaxed and the nuclei held, as in the main line of an X-ray photoelectron spectrum (XPS). It counts from the clean face's vacuum level, with the substrate's own lines held where they are on the clean face, as spectra are aligned in practice. A measured spectrum counts from the sample's Fermi level, and so lies several eV lower, so it's the distances between the lines here, the substrate's included, that compare with one. A shift is this line less the other, so that a positive one is a higher binding energy. Its initial-state part is the change in the depth of the shell's Kohn–Sham level without a hole, and its final-state part is the rest, which is negative where the hole is better screened. Satellites, multiplets and vibrations are left out.", "method": "Plane-wave PAW DFT in VASP 6.6.1, in r²SCAN, HSE06 and PBEsol, all on that one structure, with a cutoff of 450 eV, real-space projectors, Gaussian smearing of 0.05 eV, the Γ point, and the Coulomb kernel cut off across the vacuum. The PAW files are Al_GW, O, P_GW and Cl_GW. Each energy is the difference of two self-consistent total energies, with and without the hole (ΔSCF). The hole is spherical and has no spin, and the rest of the core is frozen. The runs have no spin. The electron leaves the slab. Our own classical correction turns the thin slab, with a hole in every cell, into a thick solid with one hole. It treats the hole as a charge in a layered dielectric (after Komsa and Pasquarello, Phys. Rev. Lett. 110, 095505, 2013), whose permittivity is the slab's own answer to a field in r²SCAN. With a hole the bands' fillings are held, with few or no empty bands, so VASP's warnings of too few bands and of their order are expected. The energy is minimised until a step gains under 3 meV, or for at most 16 steps (twice, if those still gain over 30), in PBEsol from the ground state's orbitals, and then in each other functional from the last one's. That aims at the state which grows out of the ground state, though where the hole pulls an empty level down, electrons can drift into it. Charges are Bader's, from critic2, and count the hole's own. They're only a rough guide to a shift, since a hole makes its atom's basin swell, and the border between two atoms of one element moves easily. So a species' gain of Bader electrons overstates what the hole draws from the slab, most of all where its atom is bonded to the surface. A bond here is a distance within about 0.4 Å of the sum of two covalent radii.", "scale": "The calculation gives only differences, so each functional is made to match one measured line of each element, which no shift depends on: P 2p3/2 at 137.04 eV in PH3 gas (our estimate from the 136.87 eV of Perry et al., 1974, on a later calibration); Cl 2p3/2 at 207.39 eV in HCl gas (as given by Beach, 1985); Al 2p3/2 at 72.7 eV from the Fermi level in aluminium (as given by Preobrajenski et al., 2021), with HSE06 made to match r²SCAN on AlCl3 gas instead; O 1s at 539.9 eV in H2O gas (as given by Ozaki et al., 2016). ", "known_errors": "Our lab check was on OH, water and small molecules on oxides, half of them on TiO₂. r²SCAN missed 14 measured shifts between two lines of one element in one sample by 0.30 eV on average, or 11% of their mean size (HSE06 by 0.31 eV and PBEsol by 0.29 eV), and by 1.1 at most, and had the right sign in 14 of the 14 of 0.2 eV or more. It missed 4 distances between lines of unlike elements by 0.34 eV on average, or 0.16% (HSE06 by 0.26 eV and PBEsol by 0.53 eV), and by 0.5 at most. That met our own marks. It had no case like this one, with such a species on this sort of substrate, so these values' errors may be larger. The scale of Al is set in a metallic crystal, and carries over to other materials less well. On such scales r²SCAN's binding energies of gases were off from measurements by -0.1 to +0.1 eV for Sn, -1.2 to -0.3 eV for Ti, -1.1 to -0.3 eV for Cr, +0.3 to +0.4 eV for Fe and +0.2 to +0.9 eV for Co (at most 0.3%), and no other element was tested. A distance between such a line and another element's has that error too, and shifts between like compounds should be surer. On the molecules by which we chose the PAW files, r²SCAN's shifts differed on average from those of all-electron PySCF, whose whole core relaxes, by 0.25 eV for P (7%; 6 molecules; 0.10 eV in the final-state part alone), 0.09 eV for Cl (3%; 7 molecules; 0.03 eV in the final-state part alone), 0.15 eV for Al (6%; 6 molecules; 0.09 eV in the final-state part alone) and 0.03 eV for O (2%; 8 molecules; 0.05 eV in the final-state part alone). In tests on a few insulators and semiconductors, a line moved by 0.03 eV on average and 0.16 at most with the holes twice as far apart, at the same coverage (21 holes, in PBEsol); by 0.03 eV on average and 0.10 at most with a thicker slab (9 holes, in PBEsol); by 0.01 eV on average and 0.08 at most with a finer k-mesh (15 holes, in PBEsol); by 0.03 eV on average and 0.13 at most with a cutoff of 600 eV and exact projectors (9 holes, in r²SCAN). Between our thin slabs of one compound, the distance of the substrate's own lines from each other varies by up to about 0.4 eV (0.7 in SrTiO₃). No shift of a surface species from a free molecule was checked against measurements, and such a one also has the error of the face's vacuum level. The lines are for this coverage, and include the field of the species in the other cells. In three PBEsol tests outside metals, a quarter of the coverage moved a line by 0.14 to 0.37 eV, or 14 to 27% of the species' change to the vacuum level. A line also depends on its structure: bonds 0.02 Å shorter moved one molecule's Hf 4f by 0.22 eV.", "substrate": {"about": "Its own lines are of a hole on one atom near the clean slab's middle, which is only 3 Å under its outermost atoms, moved by their initial-state shifts to the mean of that element's atoms there.", "binding_energy_eV": {"Al 2p3/2": {"r²SCAN": 78.69, "HSE06": 78.57, "PBEsol": 78.47}, "O 1s": {"r²SCAN": 535.34, "HSE06": 535.24, "PBEsol": 535.46}}, "electronic_permittivity_in_the_slab's_middle_in_r²SCAN": 3.2, "change_of_the_vacuum_level_from_the_clean_face's_in_r²SCAN_eV": -0.41}, "lines": [{"line": "P 2p3/2", "atom": "P1", "which_is": "P in PCl3, bonded to 3 Cl, and to Al of the surface", "atoms_like_it_with_itself": 1, "bond_lengths_ang": {"Cl": [2.01, 2.01, 2.02], "surface Al": [2.5]}, "height_over_the_clean_face's_outermost_heavy_atom_ang": 2.7, "doubt": "Its energy was slow to settle, probably as electrons drifted into a level that the hole pulls down. So every functional's value may include some or all of that transfer, and a measured line may be split, or lie higher. ", "binding_energy_eV": {"r²SCAN": 139.46, "PBEsol": 139.24}, "shifts": [{"from": "free PCl3's P bonded to 3 Cl", "eV": {"r²SCAN": -0.4, "PBEsol": -0.49}, "initial-state_part_in_r²SCAN_eV": 0.97, "final-state_part_in_r²SCAN_eV": -1.37}], "in_r²SCAN": {"bader_charge_without_and_with_the_hole_e": [1.62, 0.77], "species'_gain_of_bader_electrons_with_the_hole": 0.32, "correction_for_the_hole's_images_already_included_eV": 2.49}}, {"line": "Cl 2p3/2", "atom": "Cl2", "which_is": "Cl in PCl3, bonded to P", "atoms_like_it_with_itself": 3, "bond_lengths_ang": {"P": [2.01]}, "height_over_the_clean_face's_outermost_heavy_atom_ang": 3.4, "doubt": "Its energy was slow to settle, probably as electrons drifted into a level that the hole pulls down. So every functional's value may include some or all of that transfer, and a measured line may be split, or lie higher. ", "binding_energy_eV": {"r²SCAN": 206.29, "HSE06": 206.38, "PBEsol": 206.17}, "shifts": [{"from": "free PCl3's Cl bonded to P", "eV": {"r²SCAN": -0.1, "HSE06": -0.01, "PBEsol": -0.21}, "initial-state_part_in_r²SCAN_eV": 0.84, "final-state_part_in_r²SCAN_eV": -0.94}], "in_r²SCAN": {"bader_charge_without_and_with_the_hole_e": [-0.53, 0.1], "species'_gain_of_bader_electrons_with_the_hole": 0.19, "correction_for_the_hole's_images_already_included_eV": 2.61}}, {"line": "Al 2p3/2", "atom": "Al3", "which_is": "surface Al bonded to 3 O, and to P of the species", "atoms_like_it_with_itself": 1, "bond_lengths_ang": {"O": [1.7, 1.7, 1.7], "species P": [2.5]}, "height_over_the_clean_face's_outermost_heavy_atom_ang": 0.2, "binding_energy_eV": {"r²SCAN": 78.43, "HSE06": 78.39, "PBEsol": 78.33}, "shifts": [{"from": "the substrate's own line", "eV": {"r²SCAN": -0.27, "HSE06": -0.18, "PBEsol": -0.15}, "initial-state_part_in_r²SCAN_eV": -0.42, "final-state_part_in_r²SCAN_eV": 0.15}], "in_r²SCAN": {"bader_charge_without_and_with_the_hole_e": [2.44, 2.82], "correction_for_the_hole's_images_already_included_eV": 2.31}}], "agreement_of_the_functionals": {"shifts_whose_sign_they_agree_on": 2, "shifts_whose_sign_they_disagree_on": 0, "other_shifts_within_0.1_eV_of_zero_in_one_or_more": 1, "their_mean_span": "0.19 eV, or 76% of the shifts' mean size"}, "clean_face's_top_atoms'_binding_energies_in_r²SCAN_eV": ["Al bonded to 3 O, 0.0 Å deep: 79.04", "Al bonded to 6 O, 1.0 Å deep: 78.19", "Al bonded to 6 O, 1.3 Å deep: 78.65"], "structure": {"about": "In Å, with z along the outward normal. The atoms with lines are numbered, and the rest of the species and the slab's nearest atoms follow.", "cell_ang": [[12.576, 0.0, 0.0], [-6.288, 10.891, 0.0], [0.0, 0.0, 21.0]], "atoms": ["P1 0.00 0.00 0.00", "Cl2 1.71 0.79 0.72", "Al3 0.02 -0.30 -2.48", "Cl -1.42 1.29 0.61", "Cl -0.30 -1.63 1.15", "O 1.58 -0.89 -2.82", "O -0.25 1.34 -2.83", "O -1.27 -1.36 -2.82", "O -1.50 0.33 -4.97", "O 0.24 -1.93 -4.97", "O 1.33 0.70 -4.97", "Al -0.87 -2.88 -3.67", "Al 2.71 0.22 -3.67", "Al -1.77 1.76 -3.68", "O -2.89 0.66 -2.80", "O 0.64 -3.30 -2.80", "O 2.31 1.74 -2.80", "Al 1.81 -2.37 -3.95", "Al -2.66 -0.82 -3.95", "Al 0.92 2.28 -3.96", "Al 0.02 -0.30 -5.83"]}, "run_times": ["the ground state of a slab in VASP, in PBEsol and then r²SCAN and then HSE06, with its answer to a field (144 atoms): 2,377 s on 16 vCPUs (AMD EPYC).", "a core hole of a slab in VASP, in PBEsol and then r²SCAN and then HSE06, 3 runs (144 atoms): 922 to 1,639 s each on 16 vCPUs (AMD EPYC, Intel Xeon)."]}